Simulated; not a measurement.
{"formula": "FeIn2SnO6", "space_group": "P1", "property": "band gap and magnetic moments under pressure", "method": {"name": "r²SCAN+U (U = 2.5 eV on Fe), from cells of slightly less and more volume with the shape and atoms relaxed, at 0 K", "program": "dft", "known_error": "In our tests of r²SCAN on nine mostly stiff crystals without moments, the gap's dE/d ln V was on average 1.0 eV from the measured one and its dE/dP 7 meV per GPa, though a soft crystal's error per GPa can be many times that, and those tests say nothing of a magnet's slopes."}, "notes": ["The slopes leave out spin–orbit coupling, which can change them.", "The remaining notes are on the crystal's structure and ground state.", "In our tests on oxides, the gap in r²SCAN with a U missed measured ones by 0.5 eV on average, and was about as often too wide as too narrow.", "r²SCAN+U can choose the wrong magnetic order, or give one to a crystal that really has none."], "caution": "Some of these results are doubtful; see the notes after them.", "structure": {"cell": {"a": 5.393, "b": 5.43, "c": 5.7, "alpha": 91.18, "beta": 117.46, "gamma": 119.51}, "sites": [["Fe", "1a", 0, 0, 0], ["In", "1a", 0.4266, 0.2122, 0.6457], ["In", "1a", 0.4328, 0.714, 0.1537], ["Sn", "1a", 0.0103, 0.5049, 0.5211], ["O", "1a", 0.1948, 0.7901, 0.3282], ["O", "1a", 0.1985, 0.8964, 0.819], ["O", "1a", 0.4985, 0.6102, 0.8137], ["O", "1a", 0.5308, 0.4052, 0.3261], ["O", "1a", 0.9176, 0.1231, 0.3179], ["O", "1a", 0.918, 0.311, 0.8142]], "relaxed_in": "r²SCAN+U (U = 2.5 eV on Fe)", "starting_structure": "a calculated one from the Alexandria database"}, "values": {"gap_slope_with_pressure_meV_per_GPa": 4.7, "gap_slope_with_log_volume_eV": -0.78, "least_direct_gap_slope_with_log_volume_eV": -0.89, "log_moment_slope_with_log_volume": 0.01, "hydrostatic_bulk_modulus_GPa": 167}, "ground_state": {"method": "r²SCAN+U", "program": "dft", "energy_above_hull_meV_per_atom": 27, "band_gap_eV": 0.29, "band_gap_with_spin_orbit_eV": 0.29, "magnetic_order": "antiferromagnetic"}, "notes_on_the_results": {"notes": ["With 1% less and more volume (steps of 0.01 in ln V), and the shape and atoms relaxed, in the same magnetic order, the pressure changes by +1.70 and −1.63 GPa, which is a bulk modulus of 167 GPa. Each 1% of volume changes a by 0.22%, b by 0.25% and c by 0.40%, and the angles too.", "The r²SCAN+U gap changes by +8 meV when squeezed and by −8 meV when stretched, so dE/d ln V is −0.78 eV and dE/dP is 4.7 meV per GPa.", "The least direct gap changes by +9 meV when squeezed and by −8 meV when stretched, so its dE/d ln V is −0.89 eV and its dE/dP is 5.3 meV per GPa.", "The integral of the spin density's size, which is 0.40 μB per atom, changes by −0.01% when squeezed and by +0.01% when stretched, so d ln m/d ln V is 0.01.", "A slope of under 1 eV in the volume is within the method's error, so even its sign is unsure.", "The remaining notes are on the crystal's structure and ground state.", "The lowest calculated mixture of competing phases rests on the fitted energy of Fe, with which that metal's compounds are usually off by 0.1 eV for each of its atoms, and seldom by over 0.3. Alloys and other metal-rich compounds of Fe are left out in r²SCAN+U, and one of them might lower the mixture."]}, "run_times": {"this_property": ["r²SCAN+U relaxation in a fixed cell, 11 runs (20 atoms, 168 k-points, spin-polarised): from 4.0 min (2 steps) to 12 min (4 steps) on 16 vCPUs (Intel Xeon), summing to 84 min.", "r²SCAN+U single point with band energies, 3 runs (20 atoms, 168 k-points, bands at 275 k-points, spin-polarised): 2.8 to 4.0 min each on 16 vCPUs (Intel Xeon), summing to 9.7 min.", "Together these used 25 vCPU-hours."]}}